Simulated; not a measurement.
{"material": "amorphous SiO₂/largely crystalline HfO₂ with an oxide layer of 50% Ag and 50% Ge", "family": "dipole layers between amorphous silica and largely crystalline hafnia", "design": {"dopant": "Ag", "codopant": "Ge", "share": 50}, "added_cations_1e14_per_cm2": {"Ag": 3.63, "Ge": 3.63}, "method": "Learned potentials made this structure. NEP89 quenched the two films, and PET-MAD relaxed them, and then, with every mass set to 25 u, melted the middle of the stack at 5000 K, held it at 3200 K for 4.5 ps, cooled it to 1400 K in 9 ps and then to 100 K, and relaxed it. r²SCAN at 500 eV (PAW, Γ point, dipole correction) then relaxed it for up to 12 steps, towards 0.12 eV/Å. Atoms tagged 0 stayed where the potentials put them, and those tagged 2 moved as one body. The undoped stacks' and crystalline oxides' values were calculated beforehand in the DFT code, with the same PAW files. A threshold shift is the vacuum step of a blank, which is the same stack with a layer of HfO₂, less this stack's.", "check_against_measurements": "This method missed its check: for six elements, differences between mean shifts were 0.32 V off, where 0.25 was allowed and predicting no change gives 0.44. That supports a large change's direction, and not its size. The other quantities are unchecked. No measured shift was compared for Ag. No measured shift was compared for Ge.", "limits": "There is no silicon channel, gate metal or fixed charge, and the layer was put at the interface by hand. The potentials have no explicit long-range electrostatics. PET-MAD's energies favour large dipoles more than r²SCAN's do, so it probably exaggerates differences between layers. The slab's free faces can set its gap. The melt's height is fixed by an assumed volume for each oxide, which the added thickness mostly repeats.", "note": "This is one small glass. Its step scatters from glass to glass by 0.6 to 1.2 V, depending on the layer, so only the mean of many is a prediction. A state's shares are as the DFT code divides it among the atoms, and another division would give other shares.", "zero_of_the_shifts": "The blank only adds HfO₂ to HfO₂, which should shift nothing, yet its vacuum step lies 0.26 ± 0.05 V from that of the stack with no layer, for an unknown cause. So the zero of these shifts is unsure by about that much, and those from the blank were mostly more negative than the measured ones.", "threshold_shift_of_all_cells_V": {"mean": -0.768, "standard_error": 0.079, "cells": 123, "mean_from_the_stack_with_no_layer": -0.512}, "r2SCAN": {"vacuum_step_hafnia_less_silica_eV": -1.472, "slab_gap_eV": 3.059, "highest_filled_state_shares": {"O": 0.41, "Si": 0.01, "Hf": 0.01, "Ge": 0.0, "Ag": 0.56}, "lowest_empty_state_shares": {"O": 0.51, "Si": 0.03, "Hf": 0.05, "Ge": 0.09, "Ag": 0.32}, "threshold_shift_V": -0.12, "largest_force_left_eV_per_angstrom": 0.115, "dopants": {"Ag": {"effective_coordination_number": 2.98, "oxygen_bond_angstrom": 2.304, "share_of_its_oxygens_on_Si": 0.33, "share_of_its_oxygens_on_Hf": 0.5}, "Ge": {"effective_coordination_number": 3.96, "oxygen_bond_angstrom": 1.759, "share_of_its_oxygens_on_Si": 0.31, "share_of_its_oxygens_on_Hf": 0.46}}, "Si_O_Si_bridges": 45, "oxygens_on_one_Si": 6, "O_O_bonds": 0}, "structure_from_the_learned_potentials": {"cell_angstrom": [10.5, 10.5, 29.0], "elements": "O O O Si O Si O Si O O O Si Si O Si O Si O O Si O O O Si Si O O O Si Si O Si O Si O Si O Si O Si O O Si O Si O O O O Si O O O O O O O O O O Si O Si O Si O O O O O Si O O O O O Hf O Hf Hf Hf Hf O O O O Hf O O Hf O O Hf O O Hf O O Hf O O O Hf O O O O Hf O Hf Hf O O O Hf O Hf O Hf O Hf O O Hf O O O O O O O O O O Hf Hf O Hf O Hf O O Hf O Ge O O Ge O O Ag Ag O O O O O Ag O Ge Ge Ag", "tags": "000101100101110000010110110111000110101010011011010010101100001101010001111121112211212122222212221121112121221222111212111222212112112122122112111111111111111111", "positions_angstrom": [[5.747, 2.725, 7.783], [1.735, 3.892, 5.814], [0.318, 4.396, 7.961], [6.281, 3.059, 9.264], [6.294, 5.914, 7.643], [3.625, 3.846, 10.826], [3.346, 2.362, 11.425], [0.259, 4.372, 6.333], [9.318, 0.576, 5.553], [3.673, 5.009, 11.99], [5.131, 6.697, 5.547], [8.348, 9.634, 12.745], [1.005, 4.887, 9.366], [0.832, 2.549, 11.97], [8.843, 1.992, 6.213], [10.344, 5.91, 5.93], [7.461, 5.685, 8.745], [9.013, 8.357, 6.192], [1.593, 8.544, 7.917], [6.481, 7.707, 10.988], [6.5, 4.325, 5.592], [5.667, 8.779, 10.029], [1.858, 0.146, 11.834], [5.953, 2.95, 6.194], [1.629, 8.011, 9.438], [5.459, 6.951, 11.997], [3.918, 0.04, 8.779], [10.46, 4.64, 10.6], [10.172, 3.634, 11.823], [4.301, 8.941, 9.152], [9.634, 3.344, 5.723], [9.035, 6.769, 6.394], [1.346, 0.962, 8.585], [2.153, 1.667, 12.271], [4.35, 6.405, 14.33], [6.416, 5.857, 6.014], [0.634, 8.702, 10.495], [2.049, 9.017, 6.434], [6.958, 1.795, 10.005], [10.226, 0.905, 8.616], [7.177, 6.558, 10.071], [4.352, 7.884, 7.886], [3.193, 3.701, 6.542], [1.288, 6.456, 9.314], [4.843, 5.746, 12.893], [0.735, 9.336, 5.577], [3.099, 8.33, 10.053], [6.938, 6.045, 15.278], [9.304, 1.963, 7.782], [8.278, 1.54, 10.917], [8.743, 6.346, 7.967], [9.842, 10.011, 7.889], [10.146, 4.473, 13.271], [4.4, 3.028, 5.629], [7.613, 8.452, 11.874], [3.531, 5.275, 7.023], [5.065, 3.752, 10.084], [2.586, 1.724, 13.825], [7.236, 1.981, 5.878], [2.794, 10.474, 6.541], [9.833, 9.723, 6.289], [7.792, 6.409, 5.439], [0.953, 9.293, 11.99], [8.743, 2.934, 11.626], [3.943, 6.858, 6.65], [9.591, 0.987, 10.106], [7.516, 4.09, 9.062], [9.973, 9.622, 12.557], [2.828, 7.73, 5.836], [3.059, 2.506, 7.664], [2.815, 0.906, 7.894], [7.834, 0.524, 12.069], [3.974, 0.308, 17.643], [7.428, 0.01, 17.731], [5.65, 3.71, 16.088], [3.66, 8.336, 17.954], [0.387, 5.594, 23.131], [3.893, 3.207, 18.223], [9.132, 3.833, 18.048], [0.274, 1.293, 19.471], [2.138, 8.259, 22.026], [7.386, 5.595, 23.131], [0.027, 4.997, 18.882], [0.276, 2.562, 17.916], [7.387, 6.847, 21.547], [5.608, 0.243, 19.548], [9.136, 8.258, 22.029], [5.736, 2.751, 19.86], [7.384, 4.123, 21.743], [5.633, 3.008, 22.033], [0.385, 9.374, 21.743], [9.134, 4.447, 23.558], [7.387, 0.343, 23.137], [7.384, 1.597, 21.555], [5.327, 8.558, 15.929], [0.386, 0.342, 23.137], [5.64, 9.696, 23.558], [2.136, 4.445, 23.56], [1.915, 3.815, 18.116], [2.017, 2.766, 19.874], [7.389, 9.376, 21.739], [5.483, 5.518, 19.668], [7.168, 6.754, 19.442], [2.168, 3.164, 16.209], [5.631, 1.639, 23.509], [0.409, 8.079, 17.835], [2.134, 6.887, 23.498], [0.602, 6.831, 19.37], [5.636, 6.89, 23.5], [3.885, 5.595, 23.129], [5.759, 4.097, 18.1], [3.882, 4.122, 21.74], [9.134, 9.694, 23.561], [9.137, 1.637, 23.509], [2.124, 9.698, 17.761], [9.144, 7.746, 19.816], [5.563, 9.366, 17.949], [2.133, 1.635, 23.511], [9.066, 9.235, 18.299], [5.633, 4.449, 23.555], [3.949, 1.494, 19.364], [7.932, 3.191, 14.561], [9.738, 4.48, 16.203], [2.134, 3.005, 22.035], [0.386, 6.846, 21.545], [3.886, 6.848, 21.545], [2.138, 9.693, 23.556], [4.982, 6.071, 17.334], [9.138, 6.888, 23.503], [9.021, 0.08, 19.804], [2.146, 0.294, 19.433], [0.386, 1.595, 21.553], [2.375, 5.708, 18.683], [2.181, 7.945, 19.977], [9.134, 3.007, 22.034], [3.917, 6.835, 19.297], [3.883, 1.596, 21.553], [5.639, 8.259, 22.026], [7.661, 5.195, 18.338], [3.888, 0.342, 23.136], [3.89, 9.375, 21.742], [9.096, 2.694, 19.884], [7.341, 1.351, 19.411], [0.386, 4.122, 21.743], [6.606, 4.35, 14.823], [5.59, 8.119, 19.776], [7.345, 8.049, 17.926], [1.687, 1.772, 15.328], [7.396, 2.692, 17.861], [1.786, 0.075, 15.875], [0.788, 6.395, 13.231], [10.123, 9.835, 15.239], [1.698, 8.292, 13.017], [5.89, 4.538, 13.228], [8.122, 9.607, 14.329], [0.12, 10.496, 17.877], [10.472, 2.019, 14.81], [7.603, 0.923, 15.6], [2.413, 4.192, 9.791], [5.413, 6.82, 15.781], [9.644, 3.568, 14.765], [3.328, 8.822, 14.53]]}, "structure_after_r2SCAN": {"cell_angstrom": [10.5, 10.5, 29.0], "elements": "O O O Si O Si O Si O O O Si Si O Si O Si O O Si O O O Si Si O O O Si Si O Si O Si O Si O Si O Si O O Si O Si O O O O Si O O O O O O O O O O Si O Si O Si O O O O O Si O O O O O Hf O Hf Hf Hf Hf O O O O Hf O O Hf O O Hf O O Hf O O Hf O O O Hf O O O O Hf O Hf Hf O O O Hf O Hf O Hf O Hf O O Hf O O O O O O O O O O Hf Hf O Hf O Hf O O Hf O Ge O O Ge O O Ag Ag O O O O O Ag O Ge Ge Ag", "tags": "000101100101110000010110110111000110101010011011010010101100001101010001111121112211212122222212221121112121221222111212111222212112112122122112111111111111111111", "positions_angstrom": [[5.747, 2.725, 7.783], [1.735, 3.892, 5.814], [0.318, 4.396, 7.961], [6.279, 3.056, 9.256], [6.294, 5.914, 7.643], [3.545, 3.694, 10.709], [3.304, 2.174, 11.248], [0.259, 4.372, 6.333], [9.318, 0.576, 5.553], [3.476, 4.858, 11.861], [5.131, 6.697, 5.547], [8.174, 9.579, 12.72], [0.999, 4.882, 9.346], [0.844, 2.604, 11.807], [8.843, 1.992, 6.213], [10.344, 5.91, 5.93], [7.461, 5.685, 8.745], [9.013, 8.357, 6.192], [1.593, 8.544, 7.917], [6.36, 7.641, 10.967], [6.5, 4.325, 5.592], [5.62, 8.758, 10.02], [1.594, 0.095, 11.737], [5.953, 2.95, 6.194], [1.6, 7.995, 9.432], [5.267, 6.834, 11.854], [3.918, 0.04, 8.779], [10.417, 4.707, 10.559], [10.138, 3.643, 11.733], [4.264, 8.943, 9.147], [9.634, 3.344, 5.723], [9.035, 6.769, 6.394], [1.346, 0.962, 8.585], [2.056, 1.585, 12.108], [4.108, 6.156, 14.15], [6.416, 5.857, 6.014], [0.511, 8.597, 10.452], [2.049, 9.017, 6.434], [6.949, 1.77, 9.95], [10.226, 0.905, 8.616], [7.148, 6.541, 10.068], [4.352, 7.884, 7.886], [3.193, 3.701, 6.542], [1.398, 6.42, 9.283], [4.66, 5.597, 12.709], [0.735, 9.336, 5.577], [3.046, 8.38, 10.056], [6.7, 5.853, 15.114], [9.304, 1.963, 7.782], [8.258, 1.506, 10.868], [8.743, 6.346, 7.967], [9.842, 10.011, 7.889], [10.065, 4.42, 13.2], [4.4, 3.028, 5.629], [7.427, 8.37, 11.923], [3.531, 5.275, 7.023], [5.027, 3.708, 10.049], [2.499, 1.627, 13.66], [7.236, 1.981, 5.878], [2.794, 10.474, 6.541], [9.833, 9.723, 6.289], [7.792, 6.409, 5.439], [0.769, 9.204, 11.955], [8.725, 2.906, 11.551], [3.943, 6.858, 6.65], [9.586, 0.95, 10.095], [7.516, 4.09, 9.062], [9.796, 9.424, 12.593], [2.828, 7.73, 5.836], [3.059, 2.506, 7.664], [2.815, 0.906, 7.894], [7.783, 0.466, 11.974], [3.623, -0.006, 17.382], [7.0, -0.362, 17.508], [5.426, 3.437, 15.776], [3.255, 8.013, 17.658], [-0.036, 5.22, 22.84], [3.491, 2.876, 17.92], [8.749, 3.478, 17.811], [-0.12, 0.924, 19.177], [1.715, 7.884, 21.736], [6.963, 5.22, 22.84], [-0.358, 4.606, 18.698], [-0.106, 2.195, 17.619], [6.965, 6.473, 21.257], [5.194, -0.094, 19.329], [8.713, 7.884, 21.739], [5.337, 2.407, 19.562], [6.962, 3.749, 21.453], [5.21, 2.633, 21.743], [-0.037, 8.999, 21.453], [8.712, 4.072, 23.268], [6.965, -0.032, 22.846], [6.961, 1.222, 21.265], [5.03, 8.32, 15.701], [-0.036, -0.033, 22.847], [5.218, 9.321, 23.268], [1.713, 4.07, 23.27], [1.499, 3.518, 17.858], [1.626, 2.408, 19.592], [6.966, 9.001, 21.449], [5.044, 5.153, 19.39], [6.734, 6.382, 19.16], [1.77, 3.086, 15.914], [5.208, 1.265, 23.219], [-0.05, 7.702, 17.547], [1.712, 6.513, 23.208], [0.187, 6.482, 19.075], [5.213, 6.515, 23.21], [3.462, 5.22, 22.839], [5.362, 3.758, 17.816], [3.46, 3.747, 21.45], [8.711, 9.319, 23.271], [8.715, 1.263, 23.219], [1.77, 9.403, 17.427], [8.717, 7.376, 19.535], [5.175, 9.049, 17.731], [1.711, 1.26, 23.221], [8.648, 8.838, 18.012], [5.211, 4.074, 23.265], [3.544, 1.173, 19.086], [7.75, 3.073, 14.284], [9.468, 4.238, 16.056], [1.711, 2.63, 21.745], [-0.037, 6.472, 21.255], [3.464, 6.473, 21.255], [1.716, 9.318, 23.266], [4.661, 5.786, 17.089], [8.716, 6.513, 23.212], [8.644, -0.288, 19.504], [1.749, -0.052, 19.114], [-0.037, 1.22, 21.263], [1.956, 5.412, 18.328], [1.761, 7.586, 19.687], [8.711, 2.632, 21.744], [3.493, 6.503, 19.005], [3.46, 1.221, 21.263], [5.216, 7.884, 21.736], [7.263, 4.808, 18.113], [3.466, -0.033, 22.846], [3.468, 9.0, 21.452], [8.693, 2.321, 19.599], [6.942, 0.982, 19.14], [-0.037, 3.747, 21.453], [6.407, 4.182, 14.578], [5.167, 7.764, 19.5], [6.931, 7.669, 17.65], [1.458, 1.626, 15.061], [7.012, 2.316, 17.569], [1.514, -0.021, 15.669], [0.73, 6.324, 13.209], [9.512, 10.066, 15.43], [1.607, 8.224, 12.92], [5.746, 4.412, 12.976], [7.766, 9.667, 14.261], [-0.271, 10.124, 17.565], [10.263, 1.849, 14.465], [6.906, 0.962, 15.422], [2.34, 4.053, 9.69], [5.144, 6.58, 15.581], [9.453, 3.407, 14.568], [3.224, 8.736, 14.339]]}, "run_times": ["melt and quench of 2 cells with the learned potential PET-MAD, 64 runs (162 atoms): 2,078 to 6,622 s each on 4 vCPUs (AMD EPYC, Intel Xeon).", "r²SCAN relaxation, 127 runs (162 atoms): 109 to 910 s each on 16 vCPUs (AMD EPYC, Intel Xeon).", "HSE06 single point, 3 runs (162 atoms): 580 to 706 s each on 16 vCPUs (AMD EPYC)."]}